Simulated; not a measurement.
{"formula": "Na2ZnSiO4", "space_group": "Pna2_1", "property": "large polarons", "method": {"name": "r²SCAN, by Fröhlich's model and Feynman's solution of it, from the band masses, the Born charges and the vibrations at Γ", "program": "dft", "known_error": "In our tests on six simple semiconductors and halides, the electrons' coupling lay within 20% of the value that follows from measurements in five (listed by Devreese, arXiv:cond-mat/0004497) and was half of it in CuCl (whose measured phonon we took from memory), and holes, edges of d or f bands and compounds of Pb, Bi or Po weren't tested."}, "notes": ["Masses are in electron masses, at the polar phonons' energy from each band edge, and α is the Fröhlich coupling. The model leaves out short-range forces, which can trap a carrier whatever its α.", "Here k is in the reciprocal vectors of the cell that is given.", "The remaining notes are on the crystal's structure and ground state.", "The gap in r²SCAN is typically 20 to 30% too narrow, by our tests."], "structure": {"cell": {"a": 10.816, "b": 5.229, "c": 7.087}, "sites": [["Na", "4a", 0.0921, 0.2525, 0], ["Na", "4a", 0.1571, 0.7883, 0.2468], ["Zn", "4a", 0.1564, 0.7982, 0.7493], ["Si", "4a", 0.094, 0.3034, 0.498], ["O", "4a", 0.0533, 0.7623, 0.9727], ["O", "4a", 0.1094, 0.6132, 0.5248], ["O", "4a", 0.1455, 0.1649, 0.689], ["O", "4a", 0.1694, 0.2196, 0.3067]], "relaxed_in": "r²SCAN", "starting_structure": "a calculated one from the Materials Project"}, "values": {"electron_frohlich_coupling": 2.77, "electron_polaron_binding_meV": 148, "electron_polaron_mass_m_e": 0.78, "hole_frohlich_coupling": null, "hole_polaron_binding_meV": null, "hole_polaron_mass_m_e": null, "mean_longitudinal_polar_phonon_meV": 51}, "ground_state": {"method": "r²SCAN", "program": "dft", "energy_above_hull_meV_per_atom": 0, "magnetic_order": "none"}, "notes_on_the_results": {"notes": ["ε∞ is 2.63 and ε₀ is 7.47, and 1/ε∞ − 1/ε₀, as a mean over directions, is 0.241. The longitudinal polar modes that screen most lie between 15 and 123 meV. One mean stands for them only roughly.", "Electrons, at Γ: the conductivity mass is 0.44, and α uses ⟨√m⟩² = 0.44. Summed over the polar modes, α is 2.77, and with a mean phonon of 51 meV the length √(ħ/2mω) is 13.0 Å. The polaron is bound by 148 meV, and its mass is 0.78.", "Holes, at a point near k = (0, 0.17, 0): the conductivity mass is 5.1, and α uses ⟨√m⟩² = 4.7. Summed over the polar modes, α is 9.57, and with a mean phonon of 50 meV the length √(ħ/2mω) is 4.0 Å. The polaron is bound by 628 meV, and its mass is 780. With the band's anisotropy, the coupling adds to the polaron's mass, to first order, as α = 12.37 would in a round band. By direction and band, the masses run from about 2.1 to 24 or more, so one mass stands for them only roughly. The polaron's binding and mass are unsure, since so strongly coupled a carrier may well trap itself and hop, which a large polaron's model doesn't describe. Many carriers would lie further from the edge than the band was followed, so the conductivity mass and the polaron's mass are rough. None of these numbers for the holes counts as a value, since in r²SCAN another valley, or a flat stretch of the band, lies within 0.05 eV of their edge, and the model leaves that out.", "Each band within 0.12 eV of an edge is calculated out to 0.4 Å⁻¹ from it, and interpolated smoothly between the calculated directions. The conductivity mass is from the carriers' mean squared speed in those bands, by Boltzmann's weights. Their kT is set to two fifths of the phonons' energy, so that a parabolic band's current would be carried at that energy.", "For the coupling and the range of masses, a band is taken as a parabola in each direction, which understates α and the polaron's mass where it flattens further out. Where it doesn't reach the phonons' energy, the parabola is fitted where it comes nearest to that, and is rough. In the coupling, a split-off band counts by its Boltzmann factor at 300 K, or is left out if it's over 0.04 eV away and flat in some direction. A polaron's mass is the conductivity mass times the factor that Feynman's whole solution gives for the ellipsoid that best fits its band."]}, "run_times": {"this_property": ["r²SCAN DFPT Γ-point phonons, permittivity and Born charges with their ground state (32 atoms, 36 k-points, further k-points of its own for the field's response): 3.0 min on 16 vCPUs (Intel Xeon).", "r²SCAN single point with band energies, 2 runs (32 atoms, 36 k-points): 24 s (bands at 56 k-points) and 2.2 min (bands at 98 k-points) on 16 vCPUs (Intel Xeon).", "r²SCAN single point with band energies, 2 runs (32 atoms, 36 k-points): 29 s (bands at 1 k-point) and 35 s (bands at 7 k-points) on 4 vCPUs (Intel Xeon).", "Together these used 93 vCPU-minutes."]}}